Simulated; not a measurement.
{"formula": "YScCuIn", "space_group": "F-43m", "property": "orbital make-up of the electronic states", "method": {"name": "r²SCAN, with Löwdin's projections of the states", "program": "our DFT code", "known_error": "In our tests on 61 crystals, our DFT code and VASP agreed within 0.05 eV on a centre and 1 point on a share nine times in ten, but another choice of orbitals often changes a share by 10 to 60% of itself, and typically moves a centre by 0.1 eV, or by 0.3 for an early metal's d and 0.7 for a metal's p."}, "notes": ["Our DFT code projects the states on free atoms' orbitals, made orthogonal by Löwdin's method, and our own script averages over energy, so counts and shares are approximate.", "A shell's centre is the mean energy of the middle 80% of its filled states, over all its element's atoms, and its marks are the means around their 10% and 90% points. Its count includes its share of the bonds, so a formally empty shell has one too.", "Energies are from the Fermi level, and states are counted down to −12 eV, or −17 for Y 4d, Sc 3d, In 5s and In 5p. A shell may have gaps between its marks, so its centre is a mean and needn't be a level. Weight in a distant band can pull a mark far out, and the centre too.", "Densities of states are of both spins, and are converged to about 5%, except beside narrow peaks and in dips. Those at the Fermi level are averaged over about 0.1 eV, so beside a steep edge they take in its tail.", "The rest of the states lies in shells that aren't named, such as most elements' outer s, or in no orbital, as between the atoms. Most metals' empty p shells aren't projected on, so their neighbours' counts and shares take in part of that weight.", "The d shells of Y and Sc are wide enough to take in part of the neighbours' states, so their weight in the filled states and at the Fermi level can be too high.", "These states are calculated without spin–orbit coupling, which would split In 5p."], "structure": {"cell": {"a": 7.063}, "sites": [["Y", "4a", 0, 0, 0], ["Sc", "4b", 0.5, 0.5, 0.5], ["Cu", "4c", 0.25, 0.25, 0.25], ["In", "4d", 0.75, 0.75, 0.75]], "relaxed_in": "r²SCAN", "starting_structure": "a calculated one from the Alexandria database"}, "values": {"filled_shells": {"Y 4d": {"electrons_per_atom": 2.3, "centre_eV": -2.1, "lower_mark_eV": -4.9, "upper_mark_eV": -0.4}, "Sc 3d": {"electrons_per_atom": 1.7, "centre_eV": -1.65, "lower_mark_eV": -4.3, "upper_mark_eV": -0.2}, "Cu 3d": {"electrons_per_atom": 9.7, "centre_eV": -2.91, "lower_mark_eV": -3.1, "upper_mark_eV": -2.4}, "In 5s": {"electrons_per_atom": 1.2, "centre_eV": -6.05, "lower_mark_eV": -7.1, "upper_mark_eV": -3.3}, "In 5p": {"electrons_per_atom": 2.8, "centre_eV": -2.04, "lower_mark_eV": -4.2, "upper_mark_eV": -0.6}}, "states_at_the_fermi_level_per_eV_per_atom": 0.61, "mean_states_per_eV_per_atom_in_ranges_from_the_fermi_level": {"−1.5 to 0 eV": 0.63, "−0.3 to 0 eV": 0.41, "0 to 0.3 eV": 0.98, "0 to 1.5 eV": 1.05}, "shares_at_the_fermi_level_percent": {"Sc 3d": 45, "Y 4d": 35, "In 5p": 5, "Cu 3d": 4, "the rest": 10}, "states_at_the_fermi_level_per_eV_per_atom_of_its_element": {"Y 4d": 0.85, "Sc 3d": 1.11, "Cu 3d": 0.11, "In 5s": 0.005, "In 5p": 0.12}}, "ground_state": {"method": "r²SCAN", "program": "our DFT code", "energy_above_hull_meV_per_atom": 104, "magnetic_order": "none"}, "notes_on_the_results": {"notes": ["Within 1.5 eV of the Fermi level the density of states, per eV and atom and averaged over about 0.1 eV, is highest (1.71) at +1.45 eV. Within 1.5 eV of the Fermi level it is lowest (0.32) at +0.65 eV."]}, "run_times": {"this_property": ["Our DFT code, r²SCAN single point with density of states (4 atoms, 9×9×9 k-mesh, 16×16×16 k-mesh for the density of states): 23 s on 4 vCPUs (AMD EPYC)."]}}